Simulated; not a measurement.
{"formula": "Sr2PdZrO6", "space_group": "P2_1/c", "property": "band gap", "method": {"name": "HSE06, without phonons or spin–orbit coupling, but for the values that name the coupling", "program": "dft", "known_error": "We have no test on such crystals, and in our tests on nine compounds of Pd, Pt or Ir without moments, none an oxide, fluoride or chloride, HSE06 missed the measured gap by 0.3 eV on average, either way."}, "notes": ["If this gap lies between the filled and the empty d levels of Pd, excitations within that shell can absorb light far below it.", "Coordinates of k are in the reciprocal axes of the conventional cell."], "structure": {"cell": {"a": 5.691, "b": 5.667, "c": 9.826, "beta": 125.28}, "sites": [["Sr", "4e", 0.2454, 0.0191, 0.7489], ["Pd", "2a", 0, 0, 0], ["Zr", "2d", 0.5, 0, 0.5], ["O", "4e", 0.1907, 0.2287, 0.4712], ["O", "4e", 0.2407, 0.7202, 0.4704], ["O", "4e", 0.3012, 0.0067, 0.2453]], "relaxed_in": "r²SCAN", "starting_structure": "a calculated one from the Alexandria database"}, "values": {"band_gap_eV": 2.96, "gap_type": "indirect, but nearly direct", "valence_top_at": "zone-boundary point k = (0.5, 0.5, −0.5)", "conduction_bottom_at": "Γ", "least_direct_gap_eV": 2.97, "least_direct_gap_at": "Γ", "band_gap_with_spin_orbit_eV": 2.93}, "ground_state": {"method": "r²SCAN", "program": "dft", "energy_above_hull_meV_per_atom": 0, "band_gap_eV": 1.62, "magnetic_order": "none"}, "notes_on_the_results": {"notes": ["The gap with spin–orbit coupling is HSE06's, less the 0.03 eV that the coupling takes from the gap in r²SCAN on this structure."]}, "run_times": {"this_property": ["HSE06 single point with band energies (20 atoms, 32 k-points, bands at 2 k-points): 35 s on 16 vCPUs (AMD EPYC).", "r²SCAN+SOC single point with band energies (20 atoms, 36 k-points, with a search for the band edges over many further k-points): 15 s on 16 vCPUs (AMD EPYC).", "Together these used 13 vCPU-minutes.", "Of these, the runs added for a study of the band edges with spin–orbit coupling (methods run: r²SCAN+SOC) used 4.0 vCPU-minutes.", "A calculation may also rest on runs that weren't added for it."]}}